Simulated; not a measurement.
{"formula": "Dy2TiO5", "space_group": "Pnma", "property": "dielectric response", "method": {"name": "r²SCAN perturbation theory, at 0 K", "program": "our DFT code", "known_error": "In our tests against measurements, in r²SCAN, electronic permittivities under 5, in transition metals' compounds, were typically 10% off (4 crystals), and static ones under 20 were 4% off (85, mostly measured at room temperature); in oxides with 4f in the core, three electronic ones were within 7% and four static ones under 30 were 1 to 22% off."}, "notes": ["The indices and the reflectance, at normal incidence, hold well below the gap and above the vibrations, and the polarisability is by Clausius and Mossotti's relation. A single permittivity is a mean over directions, and the single index and the reflectance follow from the mean electronic permittivity. The principal indices are listed lowest first, and the birefringence is their spread.", "Tensors have x along a and y in the plane of a and b, and a Born tensor is that of the atom at its site's listed position, with a row for each direction of the field. An element's sites are numbered in the structure's order.", "The listed frequencies are harmonic, at Γ and transverse, with each degenerate set given once. Stability away from Γ wasn't calculated.", "The remaining notes are on the crystal's structure and ground state.", "Dy is calculated as trivalent, with its 4f electrons held in the core, so their moment and levels are left out. Its PAW file is pslibrary's, regenerated with an added f projector that was set by agreement with VASP.", "The gap in r²SCAN is usually too narrow, but the 4f levels that are left out, above all Pr's and Tb's, can really lie inside a wide gap, and make the real one narrower still."], "caution": "The crystal's structure or ground state is in some doubt; see the notes after the results.", "structure": {"cell": {"a": 10.326, "b": 3.681, "c": 11.233}, "sites": [["Dy", "4c", 0.1159, 0.25, 0.2237], ["Dy", "4c", 0.1364, 0.25, 0.5559], ["Ti", "4c", 0.1734, 0.25, 0.8809], ["O", "4c", 0.006, 0.25, 0.846], ["O", "4c", 0.2242, 0.25, 0.043], ["O", "4c", 0.2557, 0.25, 0.7297], ["O", "4c", 0.264, 0.25, 0.3836], ["O", "4c", 0.4937, 0.25, 0.105]], "relaxed_in": "r²SCAN", "starting_structure": "a calculated one from the Materials Project"}, "values": {"static_permittivity": 14.7, "electronic_permittivity": 4.17, "ionic_permittivity": 10.5, "refractive_index": 2.04, "principal_refractive_indices": [2.018, 2.048, 2.056], "birefringence": 0.038, "reflectance_below_the_gap": 0.117, "electronic_polarisability_Å3_per_formula_unit": 13.1, "static_permittivity_tensor": [[12.9, 0, 0], [0, 16.7, 0], [0, 0, 14.4]], "electronic_permittivity_tensor": [[4.07, 0, 0], [0, 4.23, 0], [0, 0, 4.19]], "born_charges_e": [{"site": "Dy1", "mean": 4.04, "tensor": [[4.24, 0, 0.06], [0, 3.83, 0], [-0.37, 0, 4.06]]}, {"site": "Dy2", "mean": 3.78, "tensor": [[3.83, 0, 0.28], [0, 3.86, 0], [-0.06, 0, 3.66]]}, {"site": "Ti", "mean": 4.45, "tensor": [[3.65, 0, 0.13], [0, 5.09, 0], [0.44, 0, 4.61]]}, {"site": "O1", "mean": -2.22, "tensor": [[-3.54, 0, -0.79], [0, -1.8, 0], [-0.77, 0, -1.32]]}, {"site": "O2", "mean": -2.58, "tensor": [[-1.88, 0, -0.12], [0, -2.25, 0], [-0.32, 0, -3.62]]}, {"site": "O3", "mean": -2.55, "tensor": [[-2.2, 0, 0.35], [0, -2.38, 0], [0.38, 0, -3.07]]}, {"site": "O4", "mean": -2.46, "tensor": [[-1.59, 0, -0.07], [0, -3.99, 0], [0.1, 0, -1.8]]}, {"site": "O5", "mean": -2.46, "tensor": [[-2.51, 0, -0.08], [0, -2.36, 0], [-0.41, 0, -2.52]]}], "infrared_active_frequencies_cm-1": [88, 102, 108, 115, 120, 141, 164, 175, 197, 206, 229, 235, 250, 268, 279, 301, 318, 321, 331, 340, 343, 357, 398, 409, 462, 475, 476, 500, 519, 553, 572, 611, 625, 701, 718, 827, 862], "permittivity_that_each_adds": [0.1, 0.02, 0.01, 0.09, 0.1, 0.07, 0.1, 0.01, 0.35, 0.8, 0.0, 1.26, 0.35, 1.81, 0.0, 0.47, 0.77, 0.07, 0.0, 2.03, 0.01, 0.03, 0.2, 0.23, 0.48, 0.08, 0.07, 0.06, 0.0, 0.0, 0.42, 0.17, 0.23, 0.0, 0.01, 0.12, 0.01], "other_optical_frequencies_cm-1": [74, 78, 81, 83, 84, 88, 103, 106, 109, 112, 127, 143, 160, 166, 167, 172, 178, 193, 218, 239, 241, 252, 270, 271, 272, 291, 297, 303, 314, 318, 334, 367, 375, 384, 387, 391, 396, 401, 437, 441, 455, 461, 476, 477, 489, 514, 521, 572, 611, 617, 618, 669, 675, 716, 800, 839], "highest_polar_longitudinal_frequency_cm-1": 885}, "measured": ["Measured on Dy2TiO5 (phase not stated): static permittivity 19.3 (film, reactively sputtered gate dielectric)."], "ground_state": {"method": "r²SCAN", "program": "our DFT code", "energy_above_hull_meV_per_atom": 0, "magnetic_order_without_4f_moments": "none"}, "notes_on_the_results": {"notes": ["Of the 10.5 that the ions add to the mean permittivity, 2.03 comes from the vibration at 340 cm⁻¹ (kinetic energy 85% O and 12% Ti), 1.81 from that at 268 cm⁻¹ (92% O) and 1.26 from that at 235 cm⁻¹ (48% O, 28% Dy and 24% Ti). The lowest vibration that adds 0.1 or more is at 120 cm⁻¹ (73% Dy and 21% O), and adds 0.10. The polar vibrations' mean frequency, weighted by what each adds and taken over inverse squares, is 268 cm⁻¹. That leaves out those under 102 cm⁻¹, which together add only 0.10.", "The lowest optical vibration's kinetic energy is 66% Dy, 17% Ti and 17% O, and the highest one's 76% O and 24% Ti.", "The structure's symmetry forbids piezoelectricity.", "The remaining notes are on the crystal's structure and ground state.", "Learned potentials relaxed some other structures of this formula and put them higher, and DFT didn't calculate them, so one may still be lower."]}, "run_times": {"this_property": ["Our DFT code, r²SCAN DFPT Γ-point phonons, permittivity and Born charges with their ground state (32 atoms, 24 k-points, 128-point k-mesh for the field's response in a reduced basis): 18 min on 16 vCPUs (AMD EPYC)."]}}